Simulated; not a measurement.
{"formula": "Tb6FeSb2", "space_group": "P-62m", "property": "orbital make-up of the electronic states", "method": {"name": "r²SCAN+rVV10, with Löwdin's projections of the states", "program": "our DFT code", "known_error": "In our tests on 61 crystals, our DFT code and VASP agreed within 0.05 eV on a centre and 1 point on a share nine times in ten, but another choice of orbitals often changes a share by 10 to 60% of itself, and typically moves a centre by 0.1 eV, or by 0.3 for an early metal's d and 0.7 for a metal's p."}, "notes": ["Our DFT code projects the states on free atoms' orbitals, made orthogonal by Löwdin's method, and our own script averages over energy, so counts and shares are approximate.", "A shell's centre is the mean energy of the middle 80% of its filled states, over all its element's atoms, and its marks are the means around their 10% and 90% points. Its count includes its share of the bonds, so a formally empty shell has one too.", "Energies are from the Fermi level, and states are counted down to −12 eV, or −17 for Tb 5d, Sb 5s and Sb 5p. A shell may have gaps between its marks, so its centre is a mean and needn't be a level. Weight in a distant band can pull a mark far out, and the centre too.", "Densities of states are of both spins, and are converged to about 5%, except beside narrow peaks and in dips. Those at the Fermi level are averaged over about 0.1 eV, so beside a steep edge they take in its tail.", "The rest of the states lies in shells that aren't named, such as most elements' outer s, or in no orbital, as between the atoms. Most metals' empty p shells aren't projected on, so their neighbours' counts and shares take in part of that weight.", "The d shell of Tb is wide enough to take in part of the neighbours' states, so its weight in the filled states and at the Fermi level can be too high.", "These states are calculated without spin–orbit coupling, which would split Sb 5p.", "The remaining notes are on the crystal's structure and ground state.", "Tb is calculated as trivalent, with its 4f electrons held in the core, so their moment and levels are left out. Its PAW file is pslibrary's, regenerated with an added f projector that was set by agreement with VASP.", "r²SCAN puts the magnetic metals Cr, Fe and Co too low in energy beside many of their compounds, so one that has been made can seem unstable, most of all where that element is among its competing phases.", "The ground state's values with spin–orbit coupling are our DFT code's without it, plus the changes that VASP finds in r²SCAN, since our DFT code can't add it with our PAW files that hold 4f electrons in the core.", "r²SCAN+rVV10 can give a metal moments that are too large, or that the real one lacks, and can choose the wrong order."], "caution": "The crystal's structure or ground state is in some doubt; see the notes after the results.", "values": {"filled_shells": {"Tb 5d": {"electrons_per_atom": 2.2, "centre_eV": -1.69, "lower_mark_eV": -4.6, "upper_mark_eV": -0.3}, "Fe 3d": {"electrons_per_atom": 6.6, "centre_eV": -2.61, "lower_mark_eV": -3.4, "upper_mark_eV": -0.9}, "Sb 5s": {"electrons_per_atom": 1.5, "centre_eV": -9.79, "lower_mark_eV": -10.2, "upper_mark_eV": -8.5}, "Sb 5p": {"electrons_per_atom": 3.8, "centre_eV": -3.06, "lower_mark_eV": -4.3, "upper_mark_eV": -1.4}}, "states_at_the_fermi_level_per_eV_per_atom": 0.74, "mean_states_per_eV_per_atom_in_ranges_from_the_fermi_level": {"−1.5 to 0 eV": 0.87, "−0.3 to 0 eV": 0.63, "0 to 0.3 eV": 0.96, "0 to 1.5 eV": 0.87}, "shares_at_the_fermi_level_percent": {"Tb 5d": 78, "Fe 3d": 8, "Sb 5p": 4, "the rest": 10}, "states_at_the_fermi_level_per_eV_per_atom_of_its_element": {"Tb 5d": 0.87, "Fe 3d": 0.51, "Sb 5s": 0.012, "Sb 5p": 0.13}}, "structure": {"cell": {"a": 8.222, "c": 4.146}, "sites": [["Tb", "3f", 0.405, 0, 0], ["Tb", "3g", 0.7622, 0, 0.5], ["Fe", "1a", 0, 0, 0], ["Sb", "2d", "1/3", "2/3", 0.5]], "relaxed_in": "r²SCAN+rVV10", "starting_structure": "a calculated one from the Materials Project"}, "ground_state": {"method": "r²SCAN+rVV10", "program": "our DFT code", "energy_above_hull_meV_per_atom": 28, "magnetic_order_without_4f_moments": "ferrimagnetic", "kind_of_order_is_decided_in_this_method": false}, "notes_on_the_results": {"notes": ["Within 1.5 eV of the Fermi level the density of states, per eV and atom and averaged over about 0.1 eV, is highest (1.30) at +0.70 eV. It stays above half of that from −0.13 to +1.13 eV. Within 1.5 eV of the Fermi level it is lowest (0.42) at +1.35 eV.", "The remaining notes are on the crystal's structure and ground state.", "The magnetic order is undecided, since the lowest states are too close to rank with confidence.", "Its lanthanide's own metal may have a lower magnetic order or stacking than we have counted, which could raise the energy above the hull slightly."]}, "run_times": {"this_property": ["Our DFT code, r²SCAN+rVV10 single point with density of states (9 atoms, 225 k-points, 1,296-point k-mesh for the density of states, spin-polarised): 1.7 min on 16 vCPUs (AMD EPYC)."]}}